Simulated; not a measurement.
{"formula": "In2O3", "space_group": "Ia-3", "property": "point defect", "of": {"defect": "interstitial Ta"}, "method": {"name": "HSE06 supercell at one k-point, with the atoms relaxed from where r²SCAN left them after a search in PBEsol, and corrected for its size, with r²SCAN's changes of energy in a larger supercell of 160 atoms", "program": "VASP 6.6.1, with our DFT code for the band gap and the permittivities, and pydefect 0.10.1 for the correction", "known_error": "Twelve levels of V to Ni in five semiconductors, none an oxide or halide, lay 0.2 eV too near the valence band on average and up to 0.75; those tests had no larger supercell, no relaxation in the hybrid and no 4d or 5d guest. This method failed a later check on impurities of many sorts, though it would have passed without the cases in Ge. It missed 11 of 52 measured levels, and we allowed at most a fifth. With each missed one put at a band edge, it was off by 17% of the gap on average, and a guess of mid-gap by 24%. That leaves out 54 more, which it hadn't settled or hadn't been run for. Of the 33 in hosts other than Ge it missed 2, and was off by 9%, against that guess's 24%."}, "notes": ["Each charge's spin was chosen at a k-point that splits degenerate levels, and in PBEsol unless another came close there, so a higher one may be the true one. Only its likeliest places were calculated, so a lower one may have been missed. Only the nearest neighbours are listed, so longer bonds may be left out.", "Spin–orbit coupling is left out, though it is strong in the 5d shell of Ta, so any level or spin that involves that shell is less sure.", "The remaining notes are on the crystal's structure and ground state.", "The gap of an oxide of Zn, Cd, In or tetravalent Sn in r²SCAN is often half the real one."], "caution": "Some of these results are doubtful; see the notes after them.", "values": {"host_band_gap_eV": 2.6, "stable_charges": null, "transition_levels": [{"charges": "+5/+4", "above_valence_band_eV": 1.93, "below_conduction_band_eV": 0.66}, {"charges": "+4/+3", "above_valence_band_eV": null, "below_conduction_band_eV": null}, {"charges": "+3/+2", "above_valence_band_eV": null, "below_conduction_band_eV": null}, {"charges": "+2/+1", "above_valence_band_eV": null, "below_conduction_band_eV": null}, {"charges": "+1/0", "above_valence_band_eV": null, "below_conduction_band_eV": null}]}, "structure": {"cell": {"a": 10.158}, "sites": [["In", "8a", 0, 0, 0], ["In", "24d", 0.2839, 0, 0.25], ["O", "48e", 0.0954, 0.1402, 0.6321]], "relaxed_in": "r²SCAN", "starting_structure": "a measured one from the Crystallography Open Database"}, "ground_state": {"method": "r²SCAN", "program": "our DFT code", "energy_above_hull_meV_per_atom": 0, "magnetic_order": "none"}, "notes_on_the_results": {"notes": ["Charges from +5 to +1 were calculated, in a supercell of 80 atoms whose images lie 10.2 Å apart. There, at one mean-value k-point, away from Γ, VASP relaxed 15 defect structures with PBEsol, and then, with r²SCAN, the best at each charge that the defect held. A relaxation stops, often at its first step in the second functional, once it is predicted to gain under 4 meV more in the first or 8 meV in the second, and that gain is counted. One that runs out of steps may have up to 50 meV left. The size correction (after Kumagai and Oba) uses a static permittivity of 10.5.", "VASP then relaxed the perfect cell and six of the defect's structures in HSE06, on the same lattice. The perfect cell's atoms hardly moved. The valence-band top is the perfect cell's highest level, moved by r²SCAN's step from its k-point to the true top, and the gap of 2.6 eV is HSE06's by our DFT code.", "With r²SCAN, VASP also relaxed the states that are stable or nearly so in a larger supercell, of 160 atoms whose images lie 14.4 Å apart, and corrected them likewise. That changed their energies by −0.45 eV at +5 and −0.37 eV at +4. HSE06 wasn't run in that cell, and its energies at those charges are given the same changes.", "As the Fermi level rises through the gap, the defect's charge seems to go from +5 to +4, then +3, then +2, then +1, then 0. (+5/+4) lies 1.93 eV above the valence-band top and 0.66 eV below the conduction-band bottom. (+4/+3) isn't settled: at a charge of +3, a further electron may well be held like the one before it, but this method can't show by how much. (+3/+2) isn't settled: at a charge of +3, a further electron may well be held like the one before it, but this method can't show by how much. (+2/+1) isn't settled: at a charge of +2, a further electron may well be held like the one before it, but this method can't show by how much. (+1/0) isn't settled: at a charge of +1, a further electron may well be held like the one before it, but this method can't show by how much. It isn't known whether the defect can turn negative.", "Counting from the valence-band top, the study from r²SCAN's energies, in the same gap, has (+5/+4) at 1.65 eV; (+4/+3) not settled; (+3/+2) not settled; (+2/+1) not settled; (+1/0) not settled. That study's energy at a charge of +4 isn't plain r²SCAN's, whose self-interaction tends to spread a carrier. The trapped electron's energy is taken from its orbital, as calculated in the same structure without that carrier. Not all of that study's levels are settled.", "At a charge of +4, with one unpaired electron, it has 6 O at 1.94 to 2.09 Å, and one In atom has moved 1.0 Å away from it. At a charge of +5, it has 6 O at 1.94 to 2.08 Å, and one In atom has moved 0.9 Å away from it.", "The defect's own relaxation in HSE06 gained 0.03 eV at +5 and 0.03 eV at +4. At a charge of +4 a carrier has a wide orbital, which in so small a cell gains up to 0.12 eV too much by exchange with itself, so it may be bound that much less. With self-interaction taken out, the study in r²SCAN traps an electron 0.94 eV from the conduction-band bottom, at a charge of +4. Methods can differ by half an eV or more on such a carrier, even on one structure.", "The following capture's numbers are only for information, and aren't settled, since a carrier has a wide orbital, which so small a cell confines. At a charge of +4 the defect can capture a hole from the valence-band top, which frees 1.93 eV. The atoms then move, by 0.8 amu^½ Å in mass-weighted distance, and give 0.20 eV to phonons, so the emission peaks at 1.73 eV. Of that relaxation, 0.18 eV is the correction for the cell's size, mostly for the ions' polarisation beyond it. The motion and its forces are only those within the cell. They relax too little within the cell for the phonons' energy to be told from noise, but by a classical estimate the band is 0.24 eV wide at half its height at 300 K. As it came, that energy is 42 meV, for a Huang–Rhys factor of 4.8, which is only for information. The two states' parabolas cross 3.8 eV up, which is the classical barrier to capture without light. Any error in HSE06's gap passes into these energies.", "Where Ta has a partly filled d or f shell, its levels are less sure, since its starting structures and spins come from semilocal functionals, and a hybrid too can misplace such a shell. At a charge of +5 the correction for the cell's size is 4.9 eV. It takes the charge as a point, and hasn't been tested here at so high a charge, so what rests on that state is less sure than usual.", "These further numbers aren't settled. States at a charge of +3, +2 and +1 aren't counted, since a carrier is held only weakly or loosely, and a distortion that wasn't calculated might trap it. If they are counted, then by HSE06's own states, at +5, +4, +3, +2 and +1, (+4/+3) lies 0.08 eV below the conduction-band bottom, (+3/+2) lies 0.11 eV inside the conduction band, (+2/+1) lies 0.44 eV inside the conduction band, the uncounted state at a charge of +1 misses being stable by 0.56 eV and the uncounted state at a charge of +2 misses being stable by 0.11 eV. The energy of so spread an electron depends on the cell. At its one k-point, the perfect crystal's lowest empty level lies 0.94 eV above the conduction-band bottom, and the electron gains up to 0.12 eV by exchange with itself.", "HSE06 often makes so wide a gap too narrow, by a few tenths of an eV or, in the widest, by over 2 eV, so levels may lie further from one edge or both than is given, and one just inside the true gap may be missed.", "This defect has no settled list of stable charges in HSE06 or DD-RSH-CAM, so the functionals aren't compared on those, or on whether it has donor or acceptor levels. The one level that can be compared is (+5/+4): HSE06 and DD-RSH-CAM put it 74% and 79% of the way up their gaps, and differ by 5% of the gap. Levels that aren't settled in r²SCAN, HSE06 or DD-RSH-CAM are left out of this comparison, and the functionals may differ more on those. These results aren't independent: each hybrid starts from r²SCAN's structures and spins and tries no other charge, and r²SCAN takes HSE06's band edges.", "Across a series of dopants between the atoms in this crystal, r²SCAN and HSE06 agree on the trend of the levels that both give as values. Among 5 dopants, 11 pairs of those levels have the same charges and lie at least 5% of the gap apart in some functional, and both put 11 of these pairs in the same order. That leaves out any level that one of them doesn't settle, on which they may agree less. On whether a dopant can turn positive, negative, both or neither anywhere in the gap, they agree for 7 of the 7 whose stable charges both give. DD-RSH-CAM has too few of those levels to be compared."]}, "run_times": {"this_property": ["Our DFT code, r²SCAN single point (40 atoms, 3×3×3 k-mesh): 7 s on 4 vCPUs (AMD EPYC).", "Our DFT code, HSE06 single point with band energies (40 atoms, 3×3×3 k-mesh, bands at 4 k-points): 1.7 min on 32 vCPUs (AMD EPYC).", "Our DFT code, r²SCAN single point with band energies (40 atoms, 32 k-points, bands at 4 k-points): 18 s on 4 vCPUs (AMD EPYC).", "Our DFT code, r²SCAN DFPT Γ-point phonons, permittivity and Born charges with their ground state (40 atoms, 3×3×3 k-mesh, further k-points of its own for the field's response): 2.6 min on 16 vCPUs (AMD EPYC).", "pydefect, finite-size charge corrections, 34 runs: 2 to 5 s each on 4 vCPUs (AMD EPYC), summing to 89 s.", "Its runs, timed or not, include those on the perfect crystal, and the semilocal search for the defect's structures."]}}